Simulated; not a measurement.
{"formula": "MgFe2CoC", "space_group": "P4/mmm", "property": "electric field gradients and quadrupole couplings", "method": {"name": "r²SCAN", "program": "dft", "known_error": "In our tests on 74 crystals, none a known magnet or with a U, 83 quadrupole couplings lay typically 10% from the measured ones, but small ones can be far off, and in four salts with nearly degenerate d orbitals Fe's Mössbauer splittings were mostly 1.6 to 3 times too large."}, "notes": ["The gradients are for atoms at rest. Vzz is the tensor's principal value of largest size. A coupling is the size of eQVzz/h, for the isotope's tabulated quadrupole moment Q (Stone, IAEA, INDC(NDS)-0833, 2021).", "The gradients are those of the magnetic state, whose order, uneven filling of the orbitals or slight distortion can give a site a gradient or an asymmetry that the structure's symmetry forbids. Where it makes a site's atoms differ, the largest is given. An NQR line leaves out the hyperfine field of that order, which would split it.", "The remaining notes are on the crystal's structure and ground state.", "r²SCAN puts the magnetic metals Cr, Fe and Co too low in energy beside many of their compounds, so one that has been made can seem unstable, most of all where that element is among its competing phases.", "r²SCAN can give a metal moments that are too large, or that the real one lacks, and can choose the wrong order."], "caution": "Some of these results are doubtful; see the notes after them.", "structure": {"cell": {"a": 3.862, "c": 3.886}, "sites": [["Mg", "1a", 0, 0, 0], ["Fe", "2e", 0, 0.5, 0.5], ["Co", "1c", 0.5, 0.5, 0], ["C", "1d", 0.5, 0.5, 0.5]], "relaxed_in": "r²SCAN", "starting_structure": "a calculated one from the Alexandria database"}, "values": {"sites": {"Mg": {"Vzz_1e21_V_per_m2": -0.33, "asymmetry": 0.39, "isotope": "25Mg", "quadrupole_coupling_size_MHz": 1.58, "highest_NQR_line_MHz": 0.461}, "Fe": {"Vzz_1e21_V_per_m2": -9.46, "asymmetry": 0.1}, "Co": {"Vzz_1e21_V_per_m2": -4.27, "asymmetry": 0.59, "Vzz_axis": "towards a neighbouring C", "isotope": "59Co", "quadrupole_coupling_size_MHz": 43.3, "highest_NQR_line_MHz": 8.95}, "C": {"Vzz_1e21_V_per_m2": 0.55, "asymmetry": 0.41}}}, "ground_state": {"method": "r²SCAN", "program": "dft", "energy_above_hull_meV_per_atom": 221, "magnetic_order": "antiferromagnetic"}, "notes_on_the_results": {"notes": ["By Löwdin's projections, Co's d orbitals hold 7.79 electrons, and dxy + dx²−y² − (dxz + dyz)/2 − dz² is +0.26, with z along the axis of Vzz. These counts move charge from anions to cations, so they compare only between sites with like neighbours, and to about 0.03 electron. A positive imbalance makes Vzz more positive, but uneven p orbitals, which aren't counted, often outweigh it.", "At Mg, Fe and C, a coarser mesh of k-points may change the gradient by up to a quarter, or by 0.04 × 10²¹ V/m² where it is small.", "The remaining notes are on the crystal's structure and ground state.", "In its magnetic order, a distortion strains the crystal by up to 2.8%, which is averaged out in the structure that is given."]}, "run_times": {"this_property": ["r²SCAN single point with electric field gradients, 2 runs (10 atoms, spin-polarised): 2.1 min (1,536 k-points) and 3.3 min (15×15×15 k-mesh) on 16 vCPUs (AMD EPYC).", "r²SCAN single point (10 atoms, 10×10×10 k-mesh, spin-polarised): 96 s on 16 vCPUs (AMD EPYC).", "Together these used 1.9 vCPU-hours."]}}